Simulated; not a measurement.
{"formula": "YSc5Rh6", "space_group": "Cmmm", "property": "optical response and colour of a metal", "method": {"name": "r²SCAN", "program": "dft", "known_error": "In our tests on 21 metals, its reflectance near 633 nm missed the measured one by 4 percentage points in the median, but by 19 to 28 in copper, TiN and AuAl₂, and in an earlier test by 38 in VN."}, "notes": ["The spectrum is that of independent particles, without local fields or spin–orbit coupling. The free electrons' damping isn't calculated, but taken as 0.1 eV. The transitions between bands are smeared by 0.1 eV, and their lifetimes, which would smooth peaks and dips, are left out.", "A reflectance is a flat surface's at normal incidence, and the colour is that of its mirror reflection in daylight. They and ε are means over polarisations. The film is free-standing and has that mean ε, and the sunlight is AM1.5G. The sphere is far smaller than the wavelength, and a value for a range is a mean over photon energy. The dip is the lowest clear local minimum from 390 to 750 nm, and its place is only rough.", "The lowest plasmon is taken as the first energy at which ε₁ rises through zero with an ε₂ under 2, or under 5 if that zero is sharp. The strongest peak of energy loss can lie far higher. Over 8 eV ε₁ often grazes zero, so the plasmon can be many eV wide, and another zero could have counted. Its energy hasn't been tested against measurement."], "values": {"unscreened_plasma_energy_of_free_electrons_eV": 4.49, "least_unscreened_plasma_energy_over_polarisations_eV": 4.37, "polarisation_of_plasmon_and_onset": "none, as they are those of the mean ε", "lowest_plasmon_eV": 11.04, "interband_onset_eV": null, "reflectance_percent": {"450 nm": 29, "550 nm": 45, "633 nm": 57, "650 nm": 58}, "permittivity_at_633_nm": {"ε1": -5.9, "ε2": 11}, "dip_in_reflectance": {"wavelength_nm": 430, "reflectance_percent": 28}, "interband_ε2": {"0.5 eV": 87, "0.75 eV": 51, "1 eV": 35, "1.25 eV": 24, "1.5 eV": 16, "2 eV": 11, "3 eV": 6.3, "5 eV": 12}, "plasmonic_quality_−ε1/ε2_at_633_nm": 0.51, "colour_CIELAB": {"L*": 73, "a*": 6, "b*": 21, "C*": 22}, "sunlight_absorbed_by_an_opaque_piece_percent": 41, "daylight_through_a_10_nm_film_percent": 46, "width_of_hyperbolic_range_eV": 0.0, "absorption_of_a_small_sphere_in_water_um2_per_um3": {"400 to 700 nm": 23, "700 to 1350 nm": 5.9}, "mean_interband_ε2_from_800_to_2500_nm": 39}, "structure": {"cell": {"a": 4.586, "b": 13.773, "c": 6.5}, "sites": [["Y", "2a", 0, 0, 0], ["Sc", "2d", 0, 0, 0.5], ["Sc", "4i", 0, 0.3307, 0], ["Sc", "4j", 0, 0.3331, 0.5], ["Rh", "4l", 0, 0.5, 0.2596], ["Rh", "8n", 0, 0.1698, 0.2544]], "relaxed_in": "r²SCAN", "starting_structure": "a calculated one from the Alexandria database"}, "ground_state": {"method": "r²SCAN", "program": "dft", "energy_above_hull_meV_per_atom": 21, "magnetic_order": "none"}, "notes_on_the_results": {"notes": ["The free electrons' plasma energy is 4.49 eV (4.6 along a, 4.5 along b and 4.4 along c). The mean ε₁ first rises through zero at 2.41 eV, but with an ε₂ of 7.0 that is too damped to count as a plasmon. The lowest zero that is sharp, or has little loss, is the plasmon at 11.04 eV.", "Up to 8 eV, the mean ε₂ of the transitions between bands has a local peak of 22 at 4.4 eV. It is already over 1 at 0.3 eV, the lowest energy that is looked at, so no onset is given. A clear window, in which it stays under 1 just above the plasmon, is looked for only where the plasmon lies under 5 eV.", "Between 0.5 and 5 eV, a small sphere of it in water absorbs with its most prominent peak at 2.31 eV, where its cross-section for each volume is 31 μm² per μm³ and ε is −1.4 + 7.3i. By 5 eV that cross-section has risen further, to 41. The sphere's plasmon needs ε₁ near −3.5 and a small ε₂."]}, "run_times": {"this_property": ["r²SCAN single point with independent-particle optics (12 atoms, 320 k-points, 80-point k-mesh for the optics, 207 bands, k·p interpolation between the k-points): 3.2 min on 4 vCPUs (AMD EPYC)."]}}